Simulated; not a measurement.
{"series": "The resistivity of foreign atoms between the sites of Cu2Al3", "what_changes": "the foreign element", "about": "These values are gathered from the members' own records, and the series may have further members that aren't given here. A pair of members is compared in the methods that have both. The methods disagree on it if two put it in opposite orders, each by more than any stated margin, and it's otherwise too close to tell if one is within that margin. Signs are counted likewise. A percentage is null where the mean size is within the margin. Agreement between methods doesn't show that they're right.", "quantities": [{"quantity": "the added resistivity in the dilute limit, in µΩ·cm per at.%, as a mean over directions", "methods_and_checks": ["The cold residual resistivity of a lone relaxed defect, by plane-wave PAW DFT, with no spin–orbit coupling. This method passed its lab check on elemental metals. The main method differed from the measured residual resistivities of 67 solutes and vacancies, in 12 elemental metals, by 30% on average, where our limit for passing is 35%. The 6 vacancies were off by a factor of 1.6 on average (5 too high), and the 12 solutes in cobalt by a factor of 1.6 on average (11 too low). The worst was a magnetic solute, too low by a factor of 4.9 in r²SCAN, but within a quarter in three other functionals. The main method differed from 6 less certain values, among them Ru's only two, by a factor of 2.3 on average. We found no measurement for Rh, Ir or a compound."], "members": [{"member": "C as an extra atom that has pushed Cu off its site", "note": "A host atom has moved 3.11 Å from its site, so the method is less reliable for it. In r²SCAN the pair of the guest and the pushed atom is hardly bound, if at all, as its energy is +0.15 eV against two separate defects, C bound to a vacancy on the Cu site and an extra Cu atom.", "r²SCAN": 39.4, "PBEsol": 36.2, "RPBE": 32.2, "LAK": 39.1}, {"member": "N as an extra atom that has pushed Cu off its site", "note": "A host atom has moved 3.00 Å from its site, so the method is less reliable for it.", "r²SCAN": 32.8, "PBEsol": 29.5, "RPBE": 26.3, "LAK": 32.6}, {"member": "O as an extra atom that has pushed Cu off its site", "note": "A host atom has moved 2.96 Å from its site, so the method is less reliable for it. Another form lies within 0.04 eV, and may be the real one.", "r²SCAN": 27.2, "PBEsol": 24.4, "RPBE": 21.5, "LAK": 27.1}, {"member": "Cl as an extra atom that has pushed Cu off its site", "note": "A host atom has moved 3.02 Å from its site, so the method is less reliable for it.", "r²SCAN": 33.0, "PBEsol": 29.7, "RPBE": 27.0, "LAK": 32.9}], "agreement": {"margin": 0.1, "all methods": {"on_each_member's_sign": {"agree": 4, "disagree": 0}, "on_each_pair's_order": {"agree": 6, "disagree": 0}}, "PBEsol against r²SCAN": {"on_each_member's_sign": {"agree": 4, "disagree": 0}, "on_each_pair's_order": {"agree": 6, "disagree": 0}, "mean_difference": -3.15, "mean_absolute_difference_as_percent_of_the_mean_size": 9.5, "mean_absolute_difference_in_changes_between_members_as_percent_of_their_mean_size": 4.3}, "RPBE against r²SCAN": {"on_each_member's_sign": {"agree": 4, "disagree": 0}, "on_each_pair's_order": {"agree": 6, "disagree": 0}, "mean_difference": -6.35, "mean_absolute_difference_as_percent_of_the_mean_size": 19.2, "mean_absolute_difference_in_changes_between_members_as_percent_of_their_mean_size": 13.6}, "LAK against r²SCAN": {"on_each_member's_sign": {"agree": 4, "disagree": 0}, "on_each_pair's_order": {"agree": 6, "disagree": 0}, "mean_difference": -0.175, "mean_absolute_difference_as_percent_of_the_mean_size": 0.5, "mean_absolute_difference_in_changes_between_members_as_percent_of_their_mean_size": 1.9}}}]}